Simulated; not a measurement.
{"formula": "In2O3", "crystal": "In2O3", "space_group": "Ia-3", "property": "how much a point defect lowers the lattice thermal conductivity", "of": {"defect": "Be on In's site", "site": "24d (0.2838, 0, 0.25)", "charge": 3, "unpaired_electrons": 0, "guest's_distance_from_that_site_in_r²SCAN_Å": 0.88, "masses_amu": {"Be": 9.0, "In": 114.8}, "1e20_per_cm3_as_percent_of_the_atoms": 0.13}, "series": ["Defects on In's site in In2O3, at a charge of +3, as scatterers of heat", "Be on In's site in In2O3, at each charge, as a scatterer of heat", "Be on In's site in different crystals, at a charge of +3, as a scatterer of heat"], "method": {"programs": "VASP 6.6.1 for the forces, phono3py 4.13 for three-phonon scattering and the Boltzmann equation, FourPhonon 1.3 for four-phonon scattering, and our own scripts for the sum over the three lowest branches, isotope scattering (by Tamura's formula), relaxations, force constants and T-matrix", "steps": ["The defect's spin and starting structure were taken from a separate search of ours in VASP, among several structures. By that search's energies in r²SCAN, set against HSE06's band edges, this is its stable charge for Fermi levels from 0 to 0.54 eV above the valence-band top, in a gap of 2.61 eV.", "It was relaxed in r²SCAN in supercells of 80 and 160 sites, and from r²SCAN's structure in HSE06 and in PBEsol in 80, each at that method's own lattice constants, in a uniform background charge. Its distances and stretching constants are given for the large supercell in r²SCAN, and for the small one in the other two.", "In each of those, force constants were calculated for the guest and its first neighbours, and for any far-moved or spin-bearing atoms and their neighbours, by moves of ±0.02 Å, with symmetry used for equivalent atoms. In r²SCAN's small supercell that was done for the nearest 17 atoms, out to about the second neighbours, and every method takes the outer ones' part from there. In r²SCAN's large supercell it was also done for 5 atoms at the ends of the bonds beyond those that the strain weakens most, and every method takes their part from there. HSE06 and PBEsol take the change from the small supercell to the large one from r²SCAN. Further out, to about 9 Å, the change in the force constants comes from the defect's strain and the pure crystal's third-order constants.", "Each phonon's rate of scattering is the T-matrix's, which holds to all orders for one defect in an endless crystal (after Mingo and others, 2010). It's averaged over the defect's orientations, multiplied by the concentration, and added to the phonon's other rates. A rate that is given for a frequency is a weighted mean over the phonons within about 12% of it, each scaled to it as the fourth power (or within about 20% and as the square, for the pure crystal's). So near a sharp resonance it can be far from the rate at that very frequency. Mass and bonds interfere, so their separate parts don't add up to the whole. A resonance here is a frequency at which one scattering channel's phase shift rises through an odd multiple of π/2, where that channel scatters as strongly as it can. It may be sharp or very broad, and is counted only if the shift goes on by at least 0.1π before it falls back. The shifts are found with the crystal's spectrum smoothed over about 0.2% of its highest frequency, so a resonance that needs a sharper feature of that spectrum, such as a flat band's edge, isn't counted. In 200 tests on coarser grids of frequencies and wavevectors, 96% gave the same result within 3%. In the others the lowest resonance moved by up to 60%, or was found on only one grid.", "The pure crystal was relaxed in each method, at 0 K and with no thermal expansion. HSE06's was relaxed in r²SCAN with the hybrid's change in the forces and stress added, as found in a supercell of 80 atoms.", "Its harmonic force constants come from moving each atom by ±0.02 Å, in r²SCAN in a supercell of 160 atoms. HSE06's and PBEsol's are those, plus the method's own difference from r²SCAN in 80 atoms. Each supercell has one k-point, away from Γ, and a cutoff of 420 eV. The dipoles' long-range part has VASP's Born charges in PBEsol, and the electronic permittivity in r²SCAN from our DFT code. It's multiplied by 1.06 in HSE06 and 0.88 in PBEsol, as fitted to their distant force constants.", "Its third- and fourth-order constants were fitted to the forces in small, randomly shaken supercells, in r²SCAN and in PBEsol. HSE06 has no fit of its own. It takes r²SCAN's, with the third order multiplied by 1.03, the ratio of the two methods' cubic forces in one shaken supercell.", "The conductivity is the lattice's alone, with three-phonon, four-phonon and natural isotope scattering, and is a mean over directions unless one is named. Relaxation times were summed over a mesh of 343 wavevectors, except in the three lowest branches, which our own script summed over 6,000 distinct ones that crowd towards Γ. There the three- and four-phonon rates are interpolated, with the three-phonon ones near Γ calculated on meshes two and four times as fine. For longer waves than were calculated, both are taken to fall as the square of the frequency. What the full solution of the Boltzmann equation adds to the relaxation times' result was taken from a mesh of 125 wavevectors, and the tunnelling between branches was added."], "known_error": "This method missed our pass mark against measurements at 300 K. For 11 impurities that give few free carriers, r²SCAN's added thermal resistivity is typically off by a factor of 1.6, either way, where the mark was 1.5. The worst three are off by 2.5 to 3, and the conductivity itself typically by 22%. Of 21 pairs of their samples that differ clearly, 15 are in the right order. A twelfth impurity gave no result. No oxide is in that check. It's much worse for dopants that give free carriers. For five in Si, 3C-SiC and GaN, the measured added resistivity is typically four times r²SCAN's, and can be far more, probably because the carriers' own scattering is left out. So these values aren't those of a crystal with that many free carriers. The change in the force constants is cut off beyond the nearest atoms, in every method alike. Against r²SCAN's own forces for a frozen sound wave, on ten dopants, that put the bonds' part of the scattering off by about 10% in the middle of the acoustic band, and by a typical factor of 1.5 (2.7 at worst) at the lowest frequencies tested, either way. Against published calculations of 12 defects, r²SCAN's added resistivity is within 40% for nine. For three shallow dopants it's about two to four times smaller than theirs, which we haven't explained."}, "results": {"r²SCAN": {"mean_conductivity_at_300_K_without_free_carriers_W_per_m_K": {"pure": 12.9, "1e17 per cm³": 12.9, "1e18 per cm³": 12.8, "1e19 per cm³": 12.4, "1e20 per cm³": 9.96, "1e21 per cm³": 5.13}, "defects_per_cm3_that_lower_it_by": {"a tenth": 3.3e+19, "half": 5.2e+20}, "with_1e20_defects_per_cm3": {"fall_at_300_K_percent": 23, "added_thermal_resistivity_at_300_K_m_K_per_kW": 23, "conductivity_at_300_K_with_part_of_the_scattering_W_per_m_K": {"the change of mass alone": 12.3, "the change of the bonds alone": 9.8}, "other_conductivities_W_per_m_K": {"at 200 K": {"pure": 22.4, "with_defects": 14.9}, "at 400 K": {"pure": 9.29, "with_defects": 7.71}, "at 600 K": {"pure": 6.12, "with_defects": 5.44}, "with boundaries that limit free paths to 20 nm, at 300 K": {"pure": 3.85, "with_defects": 3.18}, "with boundaries that limit free paths to 100 nm, at 300 K": {"pure": 6.41, "with_defects": 4.92}, "with boundaries that limit free paths to 1000 nm, at 300 K": {"pure": 10.1, "with_defects": 7.61}}, "below_which_half_of_the_heat_is_carried_by_relaxation_times_at_300_K": {"frequency_THz": {"pure": 1.6}, "free_path_nm": {"pure": 140}}, "mean_scattering_rates_of_phonons_at_300_K_per_ns": {"0.5 THz": {"by_the_defects": 0.13, "by_their_mass_alone": 0.013, "by_their_bonds_alone": 0.11, "in_the_pure_crystal": 4.0}, "1 THz": {"by_the_defects": 2.0, "by_their_mass_alone": 0.19, "by_their_bonds_alone": 1.9, "in_the_pure_crystal": 14}, "1.5 THz": {"by_the_defects": 9.9, "by_their_mass_alone": 0.88, "by_their_bonds_alone": 11, "in_the_pure_crystal": 30}, "2 THz": {"by_the_defects": 31, "by_their_mass_alone": 2.5, "by_their_bonds_alone": 38, "in_the_pure_crystal": 52}, "3 THz": {"by_the_defects": 120, "by_their_mass_alone": 11, "by_their_bonds_alone": 130, "in_the_pure_crystal": 110}, "4 THz": {"by_the_defects": 120, "by_their_mass_alone": 35, "by_their_bonds_alone": 120, "in_the_pure_crystal": 190}}}, "lowest_resonance": {"frequency_THz": 4.8}, "the_guest's_neighbours": [{"to": "1 O", "distance_Å": 1.59, "stretching_constant_eV_per_Å2": 7.7}, {"to": "1 O", "distance_Å": 1.63, "stretching_constant_eV_per_Å2": 5.3}, {"to": "1 O", "distance_Å": 1.63, "stretching_constant_eV_per_Å2": 5.8}, {"to": "1 O", "distance_Å": 1.82, "stretching_constant_eV_per_Å2": 1.6}, {"to": "1 O", "distance_Å": 2.69, "stretching_constant_eV_per_Å2": 0.3}, {"to": "1 O", "distance_Å": 2.72, "stretching_constant_eV_per_Å2": 0.4}], "In's_neighbours_in_the_pure_crystal": [{"to": "2 O", "distance_Å": 2.14, "stretching_constant_eV_per_Å2": 6.1}, {"to": "2 O", "distance_Å": 2.21, "stretching_constant_eV_per_Å2": 3.6}, {"to": "2 O", "distance_Å": 2.23, "stretching_constant_eV_per_Å2": 3.3}], "principal_stiffnesses_against_moving_that_atom_alone_eV_per_Å2": {"Be": [10.3, 14.4, 18.0], "In in the pure crystal": [12.9, 16.6, 19.3]}}, "HSE06": {"no_result": "Set in the endless crystal, the defect's force constants in HSE06 leave one distortion unstable, though the supercell showed no clear instability. So it lies too near an instability for harmonic scattering rates."}, "PBEsol": {"mean_conductivity_at_300_K_without_free_carriers_W_per_m_K": {"pure": 12.2, "1e17 per cm³": 12.2, "1e18 per cm³": 12.2, "1e19 per cm³": 11.8, "1e20 per cm³": 9.46, "1e21 per cm³": 4.9}, "defects_per_cm3_that_lower_it_by": {"a tenth": 3.3e+19, "half": 5.3e+20}, "with_1e20_defects_per_cm3": {"fall_at_300_K_percent": 23, "added_thermal_resistivity_at_300_K_m_K_per_kW": 24, "conductivity_at_300_K_with_part_of_the_scattering_W_per_m_K": {"the change of mass alone": 11.6, "the change of the bonds alone": 9.32}, "other_conductivities_W_per_m_K": {"at 200 K": {"pure": 21.1, "with_defects": 14.1}, "at 400 K": {"pure": 8.81, "with_defects": 7.32}, "at 600 K": {"pure": 5.85, "with_defects": 5.2}, "with boundaries that limit free paths to 20 nm, at 300 K": {"pure": 3.67, "with_defects": 3.03}, "with boundaries that limit free paths to 100 nm, at 300 K": {"pure": 6.1, "with_defects": 4.69}, "with boundaries that limit free paths to 1000 nm, at 300 K": {"pure": 9.62, "with_defects": 7.24}}, "below_which_half_of_the_heat_is_carried_by_relaxation_times_at_300_K": {"frequency_THz": {"pure": 1.5}, "free_path_nm": {"pure": 130}}, "mean_scattering_rates_of_phonons_at_300_K_per_ns": {"0.5 THz": {"by_the_defects": 0.14, "by_their_mass_alone": 0.014, "by_their_bonds_alone": 0.13, "in_the_pure_crystal": 4.2}, "1 THz": {"by_the_defects": 2.2, "by_their_mass_alone": 0.21, "by_their_bonds_alone": 2.1, "in_the_pure_crystal": 14}, "1.5 THz": {"by_the_defects": 11, "by_their_mass_alone": 0.95, "by_their_bonds_alone": 12, "in_the_pure_crystal": 31}, "2 THz": {"by_the_defects": 35, "by_their_mass_alone": 2.7, "by_their_bonds_alone": 42, "in_the_pure_crystal": 56}, "3 THz": {"by_the_defects": 120, "by_their_mass_alone": 11, "by_their_bonds_alone": 130, "in_the_pure_crystal": 120}, "4 THz": {"by_the_defects": 120, "by_their_mass_alone": 34, "by_their_bonds_alone": 120, "in_the_pure_crystal": 190}}}, "lowest_resonance": "none up to 4.6 THz, below which over 90% of the pure crystal's heat is carried", "the_guest's_neighbours": [{"to": "1 O", "distance_Å": 1.61, "stretching_constant_eV_per_Å2": 7.7}, {"to": "1 O", "distance_Å": 1.64, "stretching_constant_eV_per_Å2": 6.1}, {"to": "1 O", "distance_Å": 1.64, "stretching_constant_eV_per_Å2": 5.4}, {"to": "1 O"}, {"to": "1 O", "distance_Å": 2.67, "stretching_constant_eV_per_Å2": 0.4}, {"to": "1 O", "distance_Å": 2.69, "stretching_constant_eV_per_Å2": 0.5}], "In's_neighbours_in_the_pure_crystal": [{"to": "2 O", "distance_Å": 2.14, "stretching_constant_eV_per_Å2": 5.8}, {"to": "2 O", "distance_Å": 2.21, "stretching_constant_eV_per_Å2": 3.5}, {"to": "2 O", "distance_Å": 2.23, "stretching_constant_eV_per_Å2": 3.3}], "principal_stiffnesses_against_moving_that_atom_alone_eV_per_Å2": {"Be": [10.4, 14.6, 17.7], "In in the pure crystal": [12.3, 15.7, 18.3]}}}, "structure": {"host": {"cell_in_Å": {"r²SCAN": {"a": 10.176}, "HSE06": {"a": 10.151}, "PBEsol": {"a": 10.17}}, "sites_in_r²SCAN": [["In", "8a", 0.0, 0.0, 0.0], ["In", "24d", 0.2838, 0.0, 0.25], ["O", "48e", 0.0954, 0.1402, 0.6321]], "starting_structure": "a measured one from the Crystallography Open Database"}, "the_guest's_place_in_r²SCAN_as_fractions_of_the_cell": [0.289, 0.015, 0.335], "nearby_atoms_in_r²SCAN_in_Å_from_the_guest_with_x_along_a_and_y_in_the_plane_of_a_and_b": [["Be", 0.0, 0.0, 0.0], ["O", -1.45, 0.61, 0.25], ["O", 1.08, 1.18, 0.33], ["O", 0.62, -1.37, 0.64], ["O", 0.04, -0.26, -1.81], ["O", 0.64, 0.9, -2.45], ["In", -0.41, 2.05, 1.74], ["O", 0.91, -1.42, -2.13], ["In", 2.16, -0.15, 1.73], ["O", 0.81, 0.81, 3.13], ["In", -2.89, -0.19, 1.68], ["In", 2.16, 2.3, -1.13], ["In", 2.11, -2.64, -0.44], ["O", -1.49, -1.5, 2.69], ["In", -0.4, -3.01, 1.7], ["O", 3.46, -1.1, 0.27]]}, "notes": {"on all the methods": ["These values are for this defect alone, spread at random, with no clusters or precipitates. The higher concentrations may be far more than the crystal can dissolve.", "A charged defect comes with free carriers or with other defects that balance its charge, and their own scattering is left out, as is any heat that carriers conduct. For a shallow dopant, the free carriers can scatter more than the dopant does.", "The charge's pull on the ions is included only within the supercell. In 16 tests in r²SCAN, carrying it on to 11 Å by Coulomb's law typically raised the added resistivity by about 10% (from −4 to +21%), so it's probably a little low here, unless other charges screen that pull. The rates at the lowest frequencies typically rose by half, and at most nearly threefold, while some others fell. In 56 more tests it moved the lowest resonance by over 10% in about a tenth, and at most by a factor of two.", "In r²SCAN the guest has moved 0.9 Å off the site of the In that it replaces, so it isn't a plain substitution.", "Spin–orbit coupling is left out.", "In r²SCAN, the added resistivity at 1e20 per cm³ changes by 3.2% without the finest mesh of wavevectors, by relaxation times, and by 0.68% if the second neighbours' own force constants come from the strain alone.", "The pure crystal's own force constants and scattering rates were calculated once beforehand, in 3,267 core-hours, which the runs below leave out.", "VASP prints its BRMIX warning once in a charged cell's first, rough run, since that starts from neutral atoms' density. That one is harmless."]}, "run_times": ["r²SCAN relaxation in VASP (80 atoms): 1,224 s on 16 vCPUs (AMD EPYC).", "r²SCAN force constants in VASP, 6 runs (80 atoms): 1,456 to 3,369 s each on 16 vCPUs (AMD EPYC, Intel Xeon).", "the change in the force constants, and the supercell's stability, 10 runs: 1 to 4 s each on 4 vCPUs (AMD EPYC, Intel Xeon).", "r²SCAN relaxation in VASP, 2 runs (160 atoms): 2,535 to 3,418 s each on 32 vCPUs (AMD EPYC, Intel Xeon).", "r²SCAN force constants in VASP, 15 runs (160 atoms): 1,753 to 4,758 s each on 32 vCPUs (AMD EPYC, Intel Xeon).", "the T-matrix, and the Boltzmann equation in phono3py, 2 runs: 300 to 326 s each on 16 vCPUs (AMD EPYC, Intel Xeon).", "the scattering's phase shifts, for any resonances, 2 runs: 77 to 95 s each on 16 vCPUs (AMD EPYC).", "HSE06 relaxation in VASP (80 atoms): 1,641 s on 32 vCPUs (AMD EPYC).", "HSE06 force constants in VASP, 12 runs (80 atoms): 1,379 to 2,613 s each on 32 vCPUs (AMD EPYC, Intel Xeon).", "the T-matrix, and the Boltzmann equation in phono3py, with no result: 39 s on 16 vCPUs (AMD EPYC).", "PBEsol relaxation in VASP (80 atoms): 440 s on 16 vCPUs (AMD EPYC).", "PBEsol force constants in VASP, 2 runs (80 atoms): 1,774 to 2,676 s each on 16 vCPUs (AMD EPYC)."]}